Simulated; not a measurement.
{"formula": "CaBiO(CO3)F", "space_group": "Pcca", "property": "shifts of the vibrations at Γ with pressure", "method": {"name": "harmonic modes at Γ, from force constants by perturbation theory in r²SCAN, in cells with 2% less and more volume, with the shape and atoms relaxed", "program": "The DFT code, with our own scripts for the modes and their slopes", "known_error": "In our tests on 14 insulators without moments, half of 62 measured slopes, all under 10 cm⁻¹ per GPa, were met within 0.4, and nine in ten within 1.1."}, "notes": ["A Grüneisen parameter is −d ln ν/d ln V, and a slope is that times the frequency over the bulk modulus, both at zero pressure and 0 K.", "A line whose frequency is imaginary or zero is given no shift.", "Under 50 cm⁻¹ neither a Grüneisen parameter nor a slope counts as a value, since a small error in the forces can change them much.", "In our tests, two codes' Grüneisen parameters differed by up to 0.15 for lines above 170 cm⁻¹, and mostly by up to 0.4 for those from 90 to 150, and none under 90 was compared. For a line near 90 cm⁻¹ that pressure softens fast, they were −5.9 and −4.4.", "Polar modes are taken at their transverse frequencies.", "A negative frequency is an imaginary one.", "The vibrations are calculated without spin–orbit coupling, which can shift them with such heavy atoms.", "The remaining notes are on the crystal's structure and ground state.", "With spin–orbit coupling a gap in r²SCAN is usually too narrow, so it needn't be nearer the real one than the gap without."], "caution": "Some of these results are doubtful; see the notes after them.", "values": {"highest_mode_slope_cm-1_per_GPa": null, "highest_mode_gruneisen_parameter": null, "least_gruneisen_parameter_of_modes_from_50_cm-1": null, "modes": [{"frequency_cm-1": -50, "symmetry": "B3u", "allowed_in": "infrared", "gruneisen_parameter": null, "slope_cm-1_per_GPa": null, "kinetic_energy_and_motion": "O 47%, Bi 42%"}, {"frequency_cm-1": -44, "symmetry": "B3g", "allowed_in": "Raman", "gruneisen_parameter": null, "slope_cm-1_per_GPa": null, "kinetic_energy_and_motion": "Bi 54%, O 42%"}, {"frequency_cm-1": -33, "symmetry": "B1u", "allowed_in": "infrared", "gruneisen_parameter": null, "slope_cm-1_per_GPa": null, "kinetic_energy_and_motion": "O 41%, Bi 33%"}, {"frequency_cm-1": 26, "symmetry": "B1g", "allowed_in": "Raman", "gruneisen_parameter": null, "slope_cm-1_per_GPa": null, "kinetic_energy_and_motion": "Bi 55%, O 39%"}, {"frequency_cm-1": 34, "symmetry": "B3u", "allowed_in": "infrared", "gruneisen_parameter": null, "slope_cm-1_per_GPa": null, "kinetic_energy_and_motion": "Bi 47%, O 20%, Ca 20%"}, {"frequency_cm-1": 64, "symmetry": "B3g", "allowed_in": "Raman", "gruneisen_parameter": null, "slope_cm-1_per_GPa": null, "kinetic_energy_and_motion": "Bi 89%"}, {"frequency_cm-1": 72, "symmetry": "B1u", "allowed_in": "infrared", "gruneisen_parameter": null, "slope_cm-1_per_GPa": null, "kinetic_energy_and_motion": "O 57%, Ca 16%"}, {"frequency_cm-1": 76, "symmetry": "B1g", "allowed_in": "Raman", "gruneisen_parameter": null, "slope_cm-1_per_GPa": null, "kinetic_energy_and_motion": "O 53%, Bi 38%"}, {"frequency_cm-1": 79, "symmetry": "B3g", "allowed_in": "Raman", "gruneisen_parameter": null, "slope_cm-1_per_GPa": null, "kinetic_energy_and_motion": "O 60%, Bi 21%"}, {"frequency_cm-1": 98, "symmetry": "B3u", "allowed_in": "infrared", "gruneisen_parameter": null, "slope_cm-1_per_GPa": null, "kinetic_energy_and_motion": "O 94%; turns CO₃ groups"}, {"frequency_cm-1": 103, "symmetry": "B2g", "allowed_in": "Raman", "gruneisen_parameter": null, "slope_cm-1_per_GPa": null, "kinetic_energy_and_motion": "Bi 97%"}, {"frequency_cm-1": 104, "symmetry": "Au", "allowed_in": "neither Raman nor infrared", "gruneisen_parameter": null, "slope_cm-1_per_GPa": null, "kinetic_energy_and_motion": "Bi 98%"}, {"frequency_cm-1": 106, "symmetry": "B2u", "allowed_in": "infrared", "gruneisen_parameter": null, "slope_cm-1_per_GPa": null, "kinetic_energy_and_motion": "Bi 33%, O 24%, Ca 19%"}, {"frequency_cm-1": 108, "symmetry": "B1g", "allowed_in": "Raman", "gruneisen_parameter": null, "slope_cm-1_per_GPa": null, "kinetic_energy_and_motion": "O 64%, Bi 16%"}, {"frequency_cm-1": 108, "symmetry": "B1u", "allowed_in": "infrared", "gruneisen_parameter": null, "slope_cm-1_per_GPa": null, "kinetic_energy_and_motion": "O 98%; turns CO₃ groups"}, {"frequency_cm-1": 113, "symmetry": "B3u", "allowed_in": "infrared", "gruneisen_parameter": null, "slope_cm-1_per_GPa": null, "kinetic_energy_and_motion": "O 36%, Bi 33%"}, {"frequency_cm-1": 126, "symmetry": "B3g", "allowed_in": "Raman", "gruneisen_parameter": null, "slope_cm-1_per_GPa": null, "kinetic_energy_and_motion": "O 74%"}, {"frequency_cm-1": 136, "symmetry": "B1g", "allowed_in": "Raman", "gruneisen_parameter": null, "slope_cm-1_per_GPa": null, "kinetic_energy_and_motion": "O 84%; turns CO₃ groups"}, {"frequency_cm-1": 144, "symmetry": "B3g", "allowed_in": "Raman", "gruneisen_parameter": null, "slope_cm-1_per_GPa": null, "kinetic_energy_and_motion": "O 67%, Bi 25%"}, {"frequency_cm-1": 149, "symmetry": "B1u", "allowed_in": "infrared", "gruneisen_parameter": null, "slope_cm-1_per_GPa": null, "kinetic_energy_and_motion": "O 38%, Bi 23%, F 17%"}, {"frequency_cm-1": 155, "symmetry": "B3u", "allowed_in": "infrared", "gruneisen_parameter": null, "slope_cm-1_per_GPa": null, "kinetic_energy_and_motion": "O 56%, F 20%"}, {"frequency_cm-1": 156, "symmetry": "Ag", "allowed_in": "Raman", "gruneisen_parameter": null, "slope_cm-1_per_GPa": null, "kinetic_energy_and_motion": "Bi 62%, O 25%"}, {"frequency_cm-1": 165, "symmetry": "B2g", "allowed_in": "Raman", "gruneisen_parameter": null, "slope_cm-1_per_GPa": null, "kinetic_energy_and_motion": "O 61%; shifts CO₃ groups"}, {"frequency_cm-1": 173, "symmetry": "B1g", "allowed_in": "Raman", "gruneisen_parameter": null, "slope_cm-1_per_GPa": null, "kinetic_energy_and_motion": "Bi 80%, O 16%"}, {"frequency_cm-1": 176, "symmetry": "B1u", "allowed_in": "infrared", "gruneisen_parameter": null, "slope_cm-1_per_GPa": null, "kinetic_energy_and_motion": "Bi 68%, O 25%"}, {"frequency_cm-1": 177, "symmetry": "B2u", "allowed_in": "infrared", "gruneisen_parameter": null, "slope_cm-1_per_GPa": null, "kinetic_energy_and_motion": "O 76%, F 24%; turns CO₃ groups"}, {"frequency_cm-1": 180, "symmetry": "Ag", "allowed_in": "Raman", "gruneisen_parameter": null, "slope_cm-1_per_GPa": null, "kinetic_energy_and_motion": "O 95%; turns CO₃ groups"}, {"frequency_cm-1": 183, "symmetry": "Au", "allowed_in": "neither Raman nor infrared", "gruneisen_parameter": null, "slope_cm-1_per_GPa": null, "kinetic_energy_and_motion": "O 66%, Ca 17%; shifts CO₃ groups"}, {"frequency_cm-1": 189, "symmetry": "B2u", "allowed_in": "infrared", "gruneisen_parameter": null, "slope_cm-1_per_GPa": null, "kinetic_energy_and_motion": "F 74%, O 25%"}, {"frequency_cm-1": 195, "symmetry": "Ag", "allowed_in": "Raman", "gruneisen_parameter": null, "slope_cm-1_per_GPa": null, "kinetic_energy_and_motion": "F 83%"}, {"frequency_cm-1": 196, "symmetry": "B2g", "allowed_in": "Raman", "gruneisen_parameter": null, "slope_cm-1_per_GPa": null, "kinetic_energy_and_motion": "Ca 85%"}, {"frequency_cm-1": 198, "symmetry": "Au", "allowed_in": "neither Raman nor infrared", "gruneisen_parameter": null, "slope_cm-1_per_GPa": null, "kinetic_energy_and_motion": "Ca 78%, O 16%"}, {"frequency_cm-1": 199, "symmetry": "B3g", "allowed_in": "Raman", "gruneisen_parameter": null, "slope_cm-1_per_GPa": null, "kinetic_energy_and_motion": "Ca 72%, O 20%"}, {"frequency_cm-1": 200, "symmetry": "Ag", "allowed_in": "Raman", "gruneisen_parameter": null, "slope_cm-1_per_GPa": null, "kinetic_energy_and_motion": "O 36%, Bi 34%"}, {"frequency_cm-1": 204, "symmetry": "B3u", "allowed_in": "infrared", "gruneisen_parameter": null, "slope_cm-1_per_GPa": null, "kinetic_energy_and_motion": "Ca 75%, F 21%"}, {"frequency_cm-1": 205, "symmetry": "B1g", "allowed_in": "Raman", "gruneisen_parameter": null, "slope_cm-1_per_GPa": null, "kinetic_energy_and_motion": "Ca 68%, O 23%"}, {"frequency_cm-1": 208, "symmetry": "B3g", "allowed_in": "Raman", "gruneisen_parameter": null, "slope_cm-1_per_GPa": null, "kinetic_energy_and_motion": "Ca 72%, F 20%"}, {"frequency_cm-1": 218, "symmetry": "B2u", "allowed_in": "infrared", "gruneisen_parameter": null, "slope_cm-1_per_GPa": null, "kinetic_energy_and_motion": "Ca 47%, O 42%"}, {"frequency_cm-1": 239, "symmetry": "B3u", "allowed_in": "infrared", "gruneisen_parameter": null, "slope_cm-1_per_GPa": null, "kinetic_energy_and_motion": "F 49%, Ca 44%"}, {"frequency_cm-1": 244, "symmetry": "B1u", "allowed_in": "infrared", "gruneisen_parameter": null, "slope_cm-1_per_GPa": null, "kinetic_energy_and_motion": "O 51%, Ca 21%, F 19%"}, {"frequency_cm-1": 253, "symmetry": "B3g", "allowed_in": "Raman", "gruneisen_parameter": null, "slope_cm-1_per_GPa": null, "kinetic_energy_and_motion": "O 64%, F 18%"}, {"frequency_cm-1": 254, "symmetry": "B3u", "allowed_in": "infrared", "gruneisen_parameter": null, "slope_cm-1_per_GPa": null, "kinetic_energy_and_motion": "O 81%; shifts CO₃ groups"}, {"frequency_cm-1": 255, "symmetry": "B1g", "allowed_in": "Raman", "gruneisen_parameter": null, "slope_cm-1_per_GPa": null, "kinetic_energy_and_motion": "O 76%; shifts CO₃ groups"}, {"frequency_cm-1": 259, "symmetry": "B2g", "allowed_in": "Raman", "gruneisen_parameter": null, "slope_cm-1_per_GPa": null, "kinetic_energy_and_motion": "F 86%"}, {"frequency_cm-1": 260, "symmetry": "B2u", "allowed_in": "infrared", "gruneisen_parameter": null, "slope_cm-1_per_GPa": null, "kinetic_energy_and_motion": "O 100%; stretches Bi–O"}, {"frequency_cm-1": 261, "symmetry": "Ag", "allowed_in": "Raman", "gruneisen_parameter": null, "slope_cm-1_per_GPa": null, "kinetic_energy_and_motion": "O 100%; stretches Bi–O"}, {"frequency_cm-1": 266, "symmetry": "B1u", "allowed_in": "infrared", "gruneisen_parameter": null, "slope_cm-1_per_GPa": null, "kinetic_energy_and_motion": "Ca 41%, O 33%, F 20%"}, {"frequency_cm-1": 278, "symmetry": "B3g", "allowed_in": "Raman", "gruneisen_parameter": null, "slope_cm-1_per_GPa": null, "kinetic_energy_and_motion": "F 62%, Ca 19%, O 17%"}, {"frequency_cm-1": 285, "symmetry": "B1g", "allowed_in": "Raman", "gruneisen_parameter": null, "slope_cm-1_per_GPa": null, "kinetic_energy_and_motion": "Ca 91%"}, {"frequency_cm-1": 297, "symmetry": "B1u", "allowed_in": "infrared", "gruneisen_parameter": null, "slope_cm-1_per_GPa": null, "kinetic_energy_and_motion": "Ca 82%, F 17%"}, {"frequency_cm-1": 315, "symmetry": "B3u", "allowed_in": "infrared", "gruneisen_parameter": null, "slope_cm-1_per_GPa": null, "kinetic_energy_and_motion": "O 63%, F 25%; stretches Bi–O"}, {"frequency_cm-1": 320, "symmetry": "B1u", "allowed_in": "infrared", "gruneisen_parameter": null, "slope_cm-1_per_GPa": null, "kinetic_energy_and_motion": "O 96%; stretches Bi–O"}, {"frequency_cm-1": 321, "symmetry": "B3u", "allowed_in": "infrared", "gruneisen_parameter": null, "slope_cm-1_per_GPa": null, "kinetic_energy_and_motion": "F 46%, O 37%, Ca 16%"}, {"frequency_cm-1": 322, "symmetry": "Au", "allowed_in": "neither Raman nor infrared", "gruneisen_parameter": null, "slope_cm-1_per_GPa": null, "kinetic_energy_and_motion": "O 92%; turns CO₃ groups"}, {"frequency_cm-1": 323, "symmetry": "B2g", "allowed_in": "Raman", "gruneisen_parameter": null, "slope_cm-1_per_GPa": null, "kinetic_energy_and_motion": "O 92%; turns CO₃ groups"}, {"frequency_cm-1": 347, "symmetry": "Ag", "allowed_in": "Raman", "gruneisen_parameter": null, "slope_cm-1_per_GPa": null, "kinetic_energy_and_motion": "Ca 78%, O 16%"}, {"frequency_cm-1": 357, "symmetry": "B3g", "allowed_in": "Raman", "gruneisen_parameter": null, "slope_cm-1_per_GPa": null, "kinetic_energy_and_motion": "O 100%; stretches Bi–O"}, {"frequency_cm-1": 360, "symmetry": "B3u", "allowed_in": "infrared", "gruneisen_parameter": null, "slope_cm-1_per_GPa": null, "kinetic_energy_and_motion": "O 99%; stretches Bi–O"}, {"frequency_cm-1": 362, "symmetry": "B1g", "allowed_in": "Raman", "gruneisen_parameter": null, "slope_cm-1_per_GPa": null, "kinetic_energy_and_motion": "F 92%"}, {"frequency_cm-1": 372, "symmetry": "B3g", "allowed_in": "Raman", "gruneisen_parameter": null, "slope_cm-1_per_GPa": null, "kinetic_energy_and_motion": "F 92%"}, {"frequency_cm-1": 381, "symmetry": "B2u", "allowed_in": "infrared", "gruneisen_parameter": null, "slope_cm-1_per_GPa": null, "kinetic_energy_and_motion": "F 72%, Ca 17%"}, {"frequency_cm-1": 396, "symmetry": "Au", "allowed_in": "neither Raman nor infrared", "gruneisen_parameter": null, "slope_cm-1_per_GPa": null, "kinetic_energy_and_motion": "F 90%"}, {"frequency_cm-1": 403, "symmetry": "B2g", "allowed_in": "Raman", "gruneisen_parameter": null, "slope_cm-1_per_GPa": null, "kinetic_energy_and_motion": "F 91%"}, {"frequency_cm-1": 426, "symmetry": "B2g", "allowed_in": "Raman", "gruneisen_parameter": null, "slope_cm-1_per_GPa": null, "kinetic_energy_and_motion": "O 100%; stretches Bi–O"}, {"frequency_cm-1": 499, "symmetry": "B1g", "allowed_in": "Raman", "gruneisen_parameter": null, "slope_cm-1_per_GPa": null, "kinetic_energy_and_motion": "O 100%; stretches Bi–O"}, {"frequency_cm-1": 501, "symmetry": "B3g", "allowed_in": "Raman", "gruneisen_parameter": null, "slope_cm-1_per_GPa": null, "kinetic_energy_and_motion": "O 100%; stretches Bi–O"}, {"frequency_cm-1": 551, "symmetry": "Au", "allowed_in": "neither Raman nor infrared", "gruneisen_parameter": null, "slope_cm-1_per_GPa": null, "kinetic_energy_and_motion": "O 99%; stretches Bi–O"}, {"frequency_cm-1": 552, "symmetry": "B2g", "allowed_in": "Raman", "gruneisen_parameter": null, "slope_cm-1_per_GPa": null, "kinetic_energy_and_motion": "O 99%; stretches Bi–O"}, {"frequency_cm-1": 559, "symmetry": "B2u", "allowed_in": "infrared", "gruneisen_parameter": null, "slope_cm-1_per_GPa": null, "kinetic_energy_and_motion": "O 87%; stretches Bi–O"}, {"frequency_cm-1": 681, "symmetry": "B2g", "allowed_in": "Raman", "gruneisen_parameter": null, "slope_cm-1_per_GPa": null, "kinetic_energy_and_motion": "O 91%; bends CO₃ groups"}, {"frequency_cm-1": 681, "symmetry": "Au", "allowed_in": "neither Raman nor infrared", "gruneisen_parameter": null, "slope_cm-1_per_GPa": null, "kinetic_energy_and_motion": "O 91%; bends CO₃ groups"}, {"frequency_cm-1": 684, "symmetry": "B2u", "allowed_in": "infrared", "gruneisen_parameter": null, "slope_cm-1_per_GPa": null, "kinetic_energy_and_motion": "O 92%; bends CO₃ groups"}, {"frequency_cm-1": 685, "symmetry": "Ag", "allowed_in": "Raman", "gruneisen_parameter": null, "slope_cm-1_per_GPa": null, "kinetic_energy_and_motion": "O 93%; bends CO₃ groups"}, {"frequency_cm-1": 695, "symmetry": "B3u", "allowed_in": "infrared", "gruneisen_parameter": null, "slope_cm-1_per_GPa": null, "kinetic_energy_and_motion": "O 91%; bends CO₃ groups"}, {"frequency_cm-1": 695, "symmetry": "B1g", "allowed_in": "Raman", "gruneisen_parameter": null, "slope_cm-1_per_GPa": null, "kinetic_energy_and_motion": "O 91%; bends CO₃ groups"}, {"frequency_cm-1": 695, "symmetry": "B1u", "allowed_in": "infrared", "gruneisen_parameter": null, "slope_cm-1_per_GPa": null, "kinetic_energy_and_motion": "O 91%; bends CO₃ groups"}, {"frequency_cm-1": 695, "symmetry": "B3g", "allowed_in": "Raman", "gruneisen_parameter": null, "slope_cm-1_per_GPa": null, "kinetic_energy_and_motion": "O 91%; bends CO₃ groups"}, {"frequency_cm-1": 852, "symmetry": "B3g", "allowed_in": "Raman", "gruneisen_parameter": null, "slope_cm-1_per_GPa": null, "kinetic_energy_and_motion": "C 79%, O 21%; bends CO₃ groups"}, {"frequency_cm-1": 853, "symmetry": "B3u", "allowed_in": "infrared", "gruneisen_parameter": null, "slope_cm-1_per_GPa": null, "kinetic_energy_and_motion": "C 79%, O 21%; bends CO₃ groups"}, {"frequency_cm-1": 853, "symmetry": "B1u", "allowed_in": "infrared", "gruneisen_parameter": null, "slope_cm-1_per_GPa": null, "kinetic_energy_and_motion": "C 79%, O 21%; bends CO₃ groups"}, {"frequency_cm-1": 853, "symmetry": "B1g", "allowed_in": "Raman", "gruneisen_parameter": null, "slope_cm-1_per_GPa": null, "kinetic_energy_and_motion": "C 79%, O 21%; bends CO₃ groups"}, {"frequency_cm-1": 1078, "symmetry": "B2g", "allowed_in": "Raman", "gruneisen_parameter": null, "slope_cm-1_per_GPa": null, "kinetic_energy_and_motion": "O 96%; stretches C–O symmetrically"}, {"frequency_cm-1": 1078, "symmetry": "Au", "allowed_in": "neither Raman nor infrared", "gruneisen_parameter": null, "slope_cm-1_per_GPa": null, "kinetic_energy_and_motion": "O 96%; stretches C–O symmetrically"}, {"frequency_cm-1": 1081, "symmetry": "B2u", "allowed_in": "infrared", "gruneisen_parameter": null, "slope_cm-1_per_GPa": null, "kinetic_energy_and_motion": "O 98%; stretches C–O symmetrically"}, {"frequency_cm-1": 1081, "symmetry": "Ag", "allowed_in": "Raman", "gruneisen_parameter": null, "slope_cm-1_per_GPa": null, "kinetic_energy_and_motion": "O 98%; stretches C–O symmetrically"}, {"frequency_cm-1": 1348, "symmetry": "B2g", "allowed_in": "Raman", "gruneisen_parameter": null, "slope_cm-1_per_GPa": null, "kinetic_energy_and_motion": "C 69%, O 31%; stretches C–O antisymmetrically"}, {"frequency_cm-1": 1348, "symmetry": "Au", "allowed_in": "neither Raman nor infrared", "gruneisen_parameter": null, "slope_cm-1_per_GPa": null, "kinetic_energy_and_motion": "C 69%, O 31%; stretches C–O antisymmetrically"}, {"frequency_cm-1": 1409, "symmetry": "B2u", "allowed_in": "infrared", "gruneisen_parameter": null, "slope_cm-1_per_GPa": null, "kinetic_energy_and_motion": "C 70%, O 29%; stretches C–O antisymmetrically"}, {"frequency_cm-1": 1486, "symmetry": "Ag", "allowed_in": "Raman", "gruneisen_parameter": null, "slope_cm-1_per_GPa": null, "kinetic_energy_and_motion": "C 70%, O 30%; stretches C–O antisymmetrically"}, {"frequency_cm-1": 1506, "symmetry": "B3u", "allowed_in": "infrared", "gruneisen_parameter": null, "slope_cm-1_per_GPa": null, "kinetic_energy_and_motion": "C 73%, O 27%; stretches C–O antisymmetrically"}, {"frequency_cm-1": 1507, "symmetry": "B3g", "allowed_in": "Raman", "gruneisen_parameter": null, "slope_cm-1_per_GPa": null, "kinetic_energy_and_motion": "C 73%, O 27%; stretches C–O antisymmetrically"}, {"frequency_cm-1": 1508, "symmetry": "B1g", "allowed_in": "Raman", "gruneisen_parameter": null, "slope_cm-1_per_GPa": null, "kinetic_energy_and_motion": "C 73%, O 27%; stretches C–O antisymmetrically"}, {"frequency_cm-1": 1508, "symmetry": "B1u", "allowed_in": "infrared", "gruneisen_parameter": null, "slope_cm-1_per_GPa": null, "kinetic_energy_and_motion": "C 73%, O 27%; stretches C–O antisymmetrically"}], "bulk_modulus_GPa": 96, "percent_change_of_axes_for_1_percent_of_volume": {"a": 0.3, "b": 0.39, "c": 0.31}}, "structure": {"cell": {"a": 5.354, "b": 13.591, "c": 5.359}, "sites": [["Ca", "4c", 0, 0.4006, 0.25], ["Bi", "4c", 0, 0.0945, 0.25], ["C", "4c", 0, 0.7439, 0.25], ["O", "4c", 0, 0.8406, 0.25], ["O", "4d", 0.25, 0, 0.0027], ["O", "8f", 0.1482, 0.3007, 0.8973], ["F", "4e", 0.25, 0.5, 0.0125]], "relaxed_in": "r²SCAN", "starting_structure": "a measured one from the Crystallography Open Database"}, "ground_state": {"method": "r²SCAN", "program": "dft", "energy_above_hull_meV_per_atom": 0, "magnetic_order": "none"}, "notes_on_the_results": {"notes": ["The line at 26 cm⁻¹ would turn imaginary within the range of volume, so its slope holds only close to the relaxed crystal.", "An imaginary frequency means that in r²SCAN the crystal would distort along that vibration. Moving the atoms along the vibration at 44i cm⁻¹ would lower the space group to P2_1/c.", "No shift counts as a value, since the structure is unstable as calculated.", "Its harmonic spectrum, by frozen waves, has a mode of 50i cm⁻¹ at Γ, so the crystal may distort at 0 K, and all of this is for the undistorted structure.", "The remaining notes are on the crystal's structure and ground state.", "Without spin–orbit coupling, a wide gap in r²SCAN of an oxide of Bi is typically within about 10% of the measured edge of absorption."]}, "run_times": {"this_property": ["r²SCAN relaxation in a fixed cell, 6 runs (32 atoms, 100 k-points): from 18 s (1 step) to 37 s (5 steps) on 16 vCPUs (AMD EPYC), summing to 2.8 min.", "r²SCAN DFPT Γ-point phonons with their ground state, 3 runs (32 atoms, 36 k-points): 64 to 97 s each on 16 vCPUs (AMD EPYC), summing to 4.0 min.", "Together these used 1.8 vCPU-hours."]}}